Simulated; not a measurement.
{"formula": "Sn2AsP", "space_group": "R-3m", "property": "plasma frequency and Fermi velocity", "method": {"name": "r²SCAN", "program": "The DFT code and BoltzTraP2 26.3.1", "known_error": "In our tests on 28 metals, its plasma frequencies missed the measured ones by 13% in the median and were mostly too high, most of all in the magnets Fe and FeSn, at 1.7 and 2.6 times the measured."}, "notes": ["BoltzTraP2 interpolated the bands from 663 irreducible k-points. The sums over the Fermi surface are at 300 K, without spin–orbit coupling. The plasma frequency is Drude's, unscreened. All electrons are taken to have one mean free path λ, which isn't calculated. Correlations that make electrons heavier are left out."], "values": {"plasma_frequency_eV": 8.46, "rms_fermi_velocity_1e5_m_per_s": 14.2, "resistivity_times_mean_free_path_1e-16_ohm_m2": 9.88, "lowest_plasma_frequency_eV": 8.39, "highest_plasma_frequency_eV": 8.49, "resistivity_times_mean_free_path_along_best_axis_1e-16_ohm_m2": 9.85, "resistivity_times_mean_free_path_along_worst_axis_1e-16_ohm_m2": 9.94}, "structure": {"cell": {"a": 3.994, "c": 19.597}, "sites": [["Sn", "6c", 0, 0, 0.2473], ["As", "3a", 0, 0, 0], ["P", "3b", 0, 0, 0.5]], "relaxed_in": "r²SCAN", "starting_structure": "a calculated one from the Alexandria database"}, "ground_state": {"method": "r²SCAN", "program": "dft", "energy_above_hull_meV_per_atom": 47, "magnetic_order": "none"}, "notes_on_the_results": {"notes": ["The plasma frequency is 8.49 eV in the ab plane and 8.39 along c, with a root mean square of 8.46. On their own k-mesh, these sums have 0.31 states per eV and atom at the Fermi level.", "The resistivity times λ is 9.85 × 10⁻¹⁶ Ω m² in the ab plane and 9.94 along c, with a harmonic mean of 9.88."]}, "run_times": {"this_property": ["r²SCAN single point with band energies, 4 runs (4 atoms, 500 k-points): from 12 s (bands at 98 k-points) to 44 s (bands at 320 k-points) on 4 vCPUs (Intel Xeon), summing to 1.9 min.", "r²SCAN single point with band energies (4 atoms, 500 k-points, bands at 663 k-points): 8 s on 16 vCPUs (AMD EPYC).", "BoltzTraP2, band interpolation and Boltzmann transport, 3 runs (4 atoms, 2 bands): from 8 s (98 irreducible k-points) to 9 s (663 irreducible k-points) on 4 vCPUs (Intel Xeon), summing to 26 s.", "Together these used 11 vCPU-minutes."]}}